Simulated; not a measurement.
{"formula": "Sc5AsTe5", "space_group": "C2/m", "property": "Bader charges", "method": {"name": "r²SCAN+rVV10, with Bader's analysis of the density", "program": "our DFT code", "known_error": "In our tests on over 100 crystals, our DFT code's and VASP's mean charges of an element differed by 0.01 e in the median, and by about 0.3 e at most, in perchlorates, where our DFT code's match a calculation with all the electrons."}, "notes": ["Sites are numbered by element in the order of the structure's list, and are given only where an element's atoms differ by 0.05 e or more.", "A Bader charge is not an oxidation state: in a salt it's usually smaller, and in an alloy it also counts how the atoms share the space.", "Our own script averages the atoms' charges, and gives any maximum of the density on a bond between two like atoms of a non-metal or metalloid to those atoms.", "Electrons between the atoms, as in an electride, count as an atom's unless the density has a maximum there.", "The values leave out spin–orbit coupling."], "structure": {"cell": {"a": 12.867, "b": 5.78, "c": 8.125, "beta": 108.64}, "sites": [["Sc", "2a", 0, 0, 0], ["Sc", "4i", 0.3434, 0, 0.1582], ["Sc", "4i", 0.3462, 0, 0.6857], ["As", "2b", 0, 0.5, 0], ["Te", "2d", 0, 0.5, 0.5], ["Te", "4i", 0.1644, 0, 0.8254], ["Te", "4i", 0.1709, 0, 0.3358]], "relaxed_in": "r²SCAN+rVV10", "starting_structure": "a calculated one from the Alexandria database"}, "values": {"mean_charges_e": {"Sc": 1.62, "As": -1.85, "Te": -1.25}, "charges_of_unlike_sites_e": {"Te1": -1.18, "Te2": -1.28, "Te3": -1.25}, "mean_basin_volumes_Å3": {"Sc": 11.9, "As": 32.5, "Te": 38.9}}, "ground_state": {"method": "r²SCAN+rVV10", "program": "our DFT code", "energy_above_hull_meV_per_atom": 44, "magnetic_order": "none"}, "run_times": {"this_property": ["Our DFT code, r²SCAN+rVV10 single point with Bader charges (11 atoms, 288 k-points): 17 s on 16 vCPUs (AMD EPYC)."]}}